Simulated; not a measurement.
{"formula": "Ag3RuCl2F6", "space_group": "C2/m", "property": "Mössbauer parameters", "of": {"nucleus": "99Ru"}, "method": {"name": "r²SCAN", "program": "dft", "known_error": "In our tests its isomer shifts missed 11 measured ones by 0.06 mm/s on average, of a range of 1.9."}, "notes": ["The parameters are for atoms at rest. Velocities are for the γ ray of 89.4 keV. The coupling is eQVzz, for the excited level's tabulated quadrupole moment Q of +231 mb (Stone, IAEA, INDC(NDS)-0833, 2021).", "The hyperfine field rests on the calculated magnetic order, leaves out its orbital and dipolar parts, which can be as large, and isn't given as a value. In our tests on two oxides, with parallel spins, it was 0.9 and 2.9 times the measured one.", "The isomer shift is against Ru metal, from the density at the nucleus by a straight line that is fitted to the measured shifts of 11 sites. Four of those are complex ions, which we calculated in salts of our own choice. We haven't compared this nucleus's calculated couplings with measured ones.", "The gradients are those of the magnetic state, whose order, uneven filling of the orbitals or slight distortion can give a site a gradient or an asymmetry that the structure's symmetry forbids.", "The gradient at Ru depends on how its open d shell is filled, which spin–orbit coupling, left out here, can change. In our tests on four salts of Fe with nearly degenerate d orbitals, the splittings were mostly 1.6 to 3 times too large.", "The remaining notes are on the crystal's structure and ground state.", "r²SCAN can choose the wrong magnetic order, or give one to a crystal that really has none."], "caution": "The crystal's structure or ground state is in some doubt; see the notes after the results.", "structure": {"cell": {"a": 13.196, "b": 6.807, "c": 4.591, "beta": 90.65}, "sites": [["Ag", "2a", 0, 0, 0], ["Ag", "4f", 0.25, 0.25, 0.5], ["Ru", "2d", 0, 0.5, 0.5], ["Cl", "4i", 0.1834, 0, 0.1598], ["F", "4i", 0.3836, 0, 0.7328], ["F", "8j", 0.0626, 0.3013, 0.7239]], "relaxed_in": "r²SCAN", "starting_structure": "a calculated one from the Alexandria database"}, "values": {"sites": {"Ru": {"isomer_shift_mm_per_s": -0.05, "quadrupole_coupling_mm_per_s": -0.35, "Vzz_1e21_V_per_m2": -4.49, "asymmetry": 0.07, "Vzz_axis": "at 23° to its shortest bond (to F)", "contact_hyperfine_field_T": null}}}, "ground_state": {"method": "r²SCAN", "program": "dft", "energy_above_hull_meV_per_atom": 0, "magnetic_order": "antiferromagnetic"}, "notes_on_the_results": {"notes": ["At Ru the calculation gives a contact hyperfine field of size 50.3 T.", "By Löwdin's projections, Ru's d orbitals hold 5.66 electrons, and dxy + dx²−y² − (dxz + dyz)/2 − dz² is −0.07, with z along the axis of Vzz. These counts move charge from anions to cations, so they compare only between sites with like neighbours, and to about 0.03 electron. A positive imbalance makes Vzz more positive, but uneven p orbitals, which aren't counted, often outweigh it.", "The remaining notes are on the crystal's structure and ground state.", "Without a U, the gap in r²SCAN of a compound with moments on an open d shell can be several times too narrow.", "The ground state leaves out spin–orbit coupling, which is strong on Ru, and can change or remove the moments, and with them the order and any gap."]}, "run_times": {"this_property": ["r²SCAN single point with electric field gradients (24 atoms, 96 k-points, spin-polarised): 36 s on 16 vCPUs (Intel Xeon).", "r²SCAN single point (24 atoms, 96 k-points, spin-polarised): 50 s on 16 vCPUs (Intel Xeon).", "Together these used 23 vCPU-minutes."]}}